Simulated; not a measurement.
{"formula": "Ag3NSeO3", "space_group": "R3c", "property": "point defect", "of": {"defect": "interstitial N"}, "method": {"name": "r²SCAN supercell at one k-point, searched from several starting structures in PBEsol, corrected for its size, and set against HSE06's band edges", "program": "VASP 6.6.1, with our DFT code for the band edges and the permittivity, and pydefect 0.10.1 for the correction", "known_error": "This sort of defect wasn't checked systematically, but donors' levels deeper than 0.1 eV were 0.4 eV from measured ones on average, and anion vacancies' 0.6 eV; formation energies were 0.5 eV off for Schottky and Frenkel pairs, nearly all in halides, and a like calculation of neutral oxygen vacancies was 0.8 eV off."}, "notes": ["Charges from +1 to −3 were calculated, in a supercell of 64 atoms whose images lie 10.5 Å apart. There, at one mean-value k-point, away from Γ, VASP relaxed 22 defect structures with PBEsol, and then, with r²SCAN, the best at each charge that the defect held. A relaxation stops, often at its first step in the second functional, once it is predicted to gain under 4 meV more in the first or 8 meV in the second, and that gain is counted. One that runs out of steps may have up to 50 meV left. The size correction (after Kumagai and Oba) uses a static permittivity of 8.1 to 10.6 by axis.", "Only its likeliest places were calculated, so a lower one may have been missed. Only the nearest neighbours are listed, so longer bonds may be left out.", "The remaining notes are on the crystal's structure and ground state.", "r²SCAN puts Cu's and Ag's filled d levels too high, so such a compound's gap is typically 0.8 to 1.5 eV too narrow, and can close."], "caution": "Some of these results are doubtful; see the notes after them.", "values": {"stable_charges": null, "transition_levels": null, "formation_energy_with_fermi_level_at_valence_band_top_eV": null, "formation_energy_with_fermi_level_in_mid_gap_eV": null}, "structure": {"cell": {"a": 8.462, "c": 11.555}, "sites": [["Ag", "18b", 0.0609, 0.2614, 0], ["N", "6a", 0, 0, 0.068], ["Se", "6a", 0, 0, 0.2174], ["O", "18b", 0.0733, 0.2086, 0.2726]], "relaxed_in": "r²SCAN", "starting_structure": "a measured one from the Crystallography Open Database"}, "ground_state": {"method": "r²SCAN", "program": "our DFT code", "energy_above_hull_meV_per_atom": 327, "magnetic_order": "none"}, "notes_on_the_results": {"notes": ["The band edges are HSE06's, by our DFT code, 1.9 eV apart. Aligned by the mean electrostatic potential, HSE06's valence-band top lies 0.63 eV below r²SCAN's, and its conduction-band bottom 0.30 eV above r²SCAN's, whose gap is 0.93 eV with the supercell's settings. Unless it is said below, a deep level stays put while those edges move, so its depth changes by that edge's shift.", "The defect's levels aren't settled, since at a charge of −1 and −3 the whole cell rearranged. Started from the same rearrangement, the perfect supercell gains nothing that matters in PBEsol, so the rearrangement is the defect's own, and reaches too far for this cell.", "The study goes on without counting those runs of the defect, so none of the numbers below is settled. That leaves no calculated state at a charge of −3, though one there may be stable. It may lie far lower, so any formation energy below may be far too high, and any charge beyond those that were calculated is a guess. As the Fermi level rises through the gap, the defect's charge goes from +1 to 0. (+1/0) is shallow: no deeper state of its electron was found, and a hydrogen-like model with a calculated band mass of 0.47 free-electron masses binds it by roughly 0.082 eV.", "At a charge of +1, it has 1 N at 1.13 Å, and one Ag atom has moved 1.4 Å off its site.", "Formation energy, not settled: 0.20 eV with the Fermi level in mid-gap (−0.72 eV at the valence-band top and 1.05 eV at the conduction-band bottom), with a chemical potential, counted from the element at 0 K, of 0.00 eV for N, in equilibrium with solid Ag₂SeO₃ from the Materials Project and solid Ag₂Se from the Materials Project. By these energies the crystal can't form from N₂ and O₂ at 1000 K and 1 bar (−1.03 eV for N and −1.10 eV for O), so, of the growths that its competing phases allow, the one that needs the least of those gases is taken, whether or not it is the best. Where the energy is below zero, the defect would form until it had moved the Fermi level. These energies put the crystal 325 meV per atom above its competing phases of other formulas, so it is taken as level with them, which narrows the chemical potentials' range or fixes them.", "At a charge of −1 and −3 at least one starting structure didn't settle, or rearranged the whole cell, and is left out.", "These further numbers aren't settled. A state at a charge of −3 isn't counted, since the whole cell rearranged. If it is counted, then by r²SCAN's own states, at +1, 0, −1 and −3, the uncounted state at a charge of −3 misses being stable by 5.07 eV. A carrier in a wide orbital is counted from its band edge there, and moves with it from r²SCAN to HSE06. The energy of so spread an electron depends on the cell. At its one k-point, the perfect crystal's lowest empty level lies 0.44 eV above the conduction-band bottom."]}, "run_times": {"this_property": ["Our DFT code, r²SCAN single point (16 atoms, 50 k-points): 12 s on 4 vCPUs (AMD EPYC).", "Our DFT code, HSE06 single point (16 atoms, 80 k-points): 56 s on 16 vCPUs (AMD EPYC).", "Our DFT code, r²SCAN single point with band energies (16 atoms, 108 k-points, bands at 4 k-points): 10 s on 4 vCPUs (AMD EPYC).", "Our DFT code, r²SCAN DFPT Γ-point phonons, permittivity and Born charges with their ground state (16 atoms, 108 k-points, further k-points of its own for the field's response): 1.9 min on 16 vCPUs (AMD EPYC).", "pydefect, finite-size charge corrections, 23 runs: 2 to 3 s each on 4 vCPUs, summing to 62 s.", "Its runs, timed or not, include those on the perfect crystal, and any on an element, but not those behind its hull of competing phases."]}}